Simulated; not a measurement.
{"formula": "C6H5ClN2O2", "space_group": "P-1", "property": "orbital make-up of the electronic states", "method": {"name": "r²SCAN+rVV10, with Löwdin's projections of the states", "program": "our DFT code", "known_error": "In our tests on 61 crystals, our DFT code and VASP agreed within 0.05 eV on a centre and 1 point on a share nine times in ten, but another choice of orbitals often changes a share by 10 to 60% of itself, and typically moves a centre by 0.1 eV, or by 0.3 for an early metal's d and 0.7 for a metal's p."}, "notes": ["Our DFT code projects the states on free atoms' orbitals, made orthogonal by Löwdin's method, and our own script averages over energy, so counts and shares are approximate.", "A shell's centre is the mean energy of the middle 80% of its filled states, over all its element's atoms, and its marks are the means around their 10% and 90% points. Its count includes its share of the bonds, so a formally empty shell has one too.", "Energies are from the valence-band top, and states are counted down to −12 eV. A shell may have gaps between its marks, so its centre is a mean and needn't be a level. Weight in a distant band can pull a mark far out, and the centre too.", "The shares of the highest filled and the lowest empty state are means over any states that are degenerate with them. Those within 0.3 eV can differ, since a flatter band nearby can outweigh that state.", "The rest of the states lies in shells that aren't named, such as most elements' outer s, or in no orbital, as between the atoms.", "The remaining notes are on the crystal's structure and ground state.", "In a crystal of molecules, the gap in r²SCAN+rVV10 was typically 35 to 45% narrower than by G₀W₀ in our tests."], "caution": "Some of these results are doubtful; see the notes after them.", "structure": {"cell": {"a": 6.953, "b": 7.076, "c": 7.625, "alpha": 84.73, "beta": 82.07, "gamma": 62.03}, "sites": [["C", "2i", 0.073, 0.1831, 0.2081], ["C", "2i", 0.0908, 0.6995, 0.1298], ["C", "2i", 0.1239, 0.2643, 0.8948], ["C", "2i", 0.1385, 0.7808, 0.8158], ["C", "2i", 0.2008, 0.2057, 0.0624], ["C", "2i", 0.2188, 0.7252, 0.9773], ["H", "2i", 0.1331, 0.1376, 0.3368], ["H", "2i", 0.0959, 0.6137, 0.3923], ["H", "2i", 0.3257, 0.6359, 0.2904], ["H", "2i", 0.3648, 0.1784, 0.0748], ["H", "2i", 0.3816, 0.7004, 0.992], ["O", "2i", 0.2008, 0.3462, 0.6032], ["O", "2i", 0.4548, 0.2434, 0.778], ["N", "2i", 0.1776, 0.6446, 0.2835], ["N", "2i", 0.2661, 0.286, 0.7518], ["Cl", "2i", 0.3067, 0.8051, 0.6351]], "relaxed_in": "r²SCAN+rVV10", "starting_structure": "a measured one from the Crystallography Open Database"}, "values": {"filled_shells": {"C 2p": {"electrons_per_atom": 2.6, "centre_eV": -5.15, "lower_mark_eV": -9.6, "upper_mark_eV": -1.0}, "H 1s": {"electrons_per_atom": 0.6, "centre_eV": -6.66, "lower_mark_eV": -10.4, "upper_mark_eV": -3.9}, "O 2p": {"electrons_per_atom": 4.4, "centre_eV": -3.71, "lower_mark_eV": -8.5, "upper_mark_eV": -1.5}, "N 2p": {"electrons_per_atom": 2.9, "centre_eV": -6.57, "lower_mark_eV": -9.4, "upper_mark_eV": -1.0}, "Cl 3p": {"electrons_per_atom": 5.0, "centre_eV": -3.37, "lower_mark_eV": -6.7, "upper_mark_eV": -1.6}}, "shares_within_0.3_eV_of_the_valence_band_top_percent": {"C 2p": 57, "N 2p": 33, "O 2p": 8, "Cl 3p": 1, "the rest": 1}, "shares_within_0.3_eV_of_the_conduction_band_bottom_percent": {"O 2p": 36, "N 2p": 30, "C 2p": 29, "Cl 3p": 2, "the rest": 3}, "shares_of_the_highest_filled_state_percent": {"C 2p": 50, "N 2p": 40, "O 2p": 8, "Cl 3p": 1, "the rest": 1}, "shares_of_the_lowest_empty_state_percent": {"O 2p": 36, "C 2p": 29, "N 2p": 29, "Cl 3p": 1, "H 1s": 1, "the rest": 4}}, "ground_state": {"method": "r²SCAN+rVV10", "program": "our DFT code", "energy_above_hull_meV_per_atom": 431, "magnetic_order": "none"}, "notes_on_the_results": {"notes": ["What a shell has below the lowest energy that is counted, as in the 2s bands of N, O and F, is left out, so its count can be short. That limit may run through a band here, so the marks and centres of H 1s may depend on it.", "The remaining notes are on the crystal's structure and ground state.", "Its volume ends 7% smaller than in the measured structure from which it began. The calculation leaves out thermal and zero-point expansion."]}, "run_times": {"this_property": ["Our DFT code, r²SCAN+rVV10 single point with density of states (32 atoms, 4×4×4 k-mesh, 648-point k-mesh for the density of states): 75 s on 16 vCPUs (AMD EPYC)."]}}